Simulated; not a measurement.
{"formula": "TiCo5Ga4", "space_group": "P4/mmm", "property": "relaxed structure and formation energy", "method": {"name": "r²SCAN", "program": "dft", "known_error": "On magnetic metals in our tests, it missed measured formation enthalpies by 0.08 eV per atom and volumes by 2% on average. Its competing phases and elements may have used any of our builds. Put on one zero, their energies agreed within 0.13 meV per atom in nine of ten, but about one magnetic run in fifty ended in another state."}, "notes": ["A learned potential took the relaxation's first steps, and DFT finished it. No distortion of lower symmetry was looked for, except any that an order of spins or orbitals brings, so the crystal may be unstable against one.", "The hull is built from a list of measured and predicted phases of these elements, in the same method. Most of those were relaxed by a learned potential and then loosely by DFT, which in a few left the potential's cell as it was.", "In our tests the cohesive energies of 22 transition metals missed by 0.4 eV per atom on average, and a compound carries its elements' errors in proportion.", "The states at the Fermi level are averaged over about 0.1 eV.", "A label such as Co1 counts that element's sites, in the structure's order.", "The formation energy is relative to ω-Ti (lower in r²SCAN than its usual form), ferromagnetic fcc Co (lower in r²SCAN than its usual form) and α-Ga.", "Our list of phases has no other structure of this formula, so none was compared.", "r²SCAN puts the magnetic metals Cr, Fe and Co too low in energy beside many of their compounds, so one that has been made can seem unstable, most of all where that element is among its competing phases. In our tests, the formation energies of CoSb, Co₂P, Zr₂Co, HfCo₂, FeGe, FeSi and Cr₃Si lay about 0.1 to 0.2 eV per atom above measured ones, but those of Pt's alloys with Cr or Fe (CrPt₃, FePt, FePt₃ and Fe₃Pt) lay about as far below.", "r²SCAN can give a metal moments that are too large, or that the real one lacks, and can choose the wrong order."], "values": {"formation_energy_eV_per_atom": -0.256, "energy_above_hull_meV_per_atom": 61, "cohesive_energy_eV_per_atom": 4.22, "band_gap_eV": 0.0, "states_at_fermi_level_per_eV_per_atom": 0.28, "unenhanced_sommerfeld_coefficient_mJ_per_K2_per_mol_of_atoms": 0.67, "density_g_per_cm3": 8.6, "volume_Å3_per_atom": 12.0, "magnetic_order": "antiferromagnetic", "kind_of_order_is_decided_in_this_method": true, "net_moment_μB_per_formula_unit": 0.0, "dimensions_of_bonding": 3, "is_polar": false, "nearest_neighbours_Å": {"Co–Ga": 2.49, "Ti–Co": 2.51}, "neighbours": {"Ti": "8 Co at 2.51 Å, 2 Ga at 2.83 Å and 4 Ti at 2.93 Å", "Co1": "8 Ga at 2.49 Å and 6 Co (2 at 2.77 and 4 at 2.93 Å)", "Co2": "4 Ti at 2.51 Å, 4 Ga at 2.52 Å and 6 Co (1 at 2.80, 1 at 2.81 and 4 at 2.93 Å)", "Co3": "8 Ga (4 at 2.49 and 4 at 2.50 Å) and 2 Co at 2.77 and 2.80 Å", "Ga1": "8 Co (4 at 2.49 and 4 at 2.52 Å), 5 Ga (1 at 2.76 and 4 at 2.93 Å) and 1 Ti at 2.83 Å", "Ga2": "8 Co (4 at 2.49 and 4 at 2.50 Å) and 6 Ga (2 at 2.76 and 4 at 2.93 Å)"}, "lowest_mixture_of_other_formulas": [{"formula": "CoGa", "space_group": "Pm-3m", "share_of_atoms": 0.6, "formation_energy_eV_per_atom": -0.189, "structure_is_from": "the Materials Project"}, {"formula": "Co2TiGa", "space_group": "Fm-3m", "share_of_atoms": 0.4, "formation_energy_eV_per_atom": -0.509, "structure_is_from": "the Materials Project"}], "energy_above_that_mixture_meV_per_atom": 61}, "structure": {"cell": {"a": 2.934, "c": 13.939}, "sites": [["Ti", "1a", 0, 0, 0], ["Co", "1d", 0.5, 0.5, 0.5], ["Co", "2h", 0.5, 0.5, 0.1009], ["Co", "2h", 0.5, 0.5, 0.3016], ["Ga", "2g", 0, 0, 0.2034], ["Ga", "2g", 0, 0, 0.4011]], "relaxed_in": "r²SCAN", "before_relaxation": {"source": "a calculated one from the Alexandria database", "space_group": "P4/mmm", "cell": {"a": 2.944, "c": 14.086}, "sites": [["Ti", "1a", 0, 0, 0], ["Co", "1d", 0.5, 0.5, 0.5], ["Co", "2h", 0.5, 0.5, 0.0997], ["Co", "2h", 0.5, 0.5, 0.3006], ["Ga", "2g", 0, 0, 0.2016], ["Ga", "2g", 0, 0, 0.4002]]}}, "notes_on_the_results": {"notes": ["Its electrons could fill whole bands, but these overlap the next by at least 1.49 eV."]}, "run_times": {"relaxation_and_ground_state": ["The learned potential PET-OMat, first guess at the structure, which DFT may not use (10 atoms): 9 s on 4 vCPUs (AMD EPYC).", "r²SCAN single point, 13 runs (10 atoms): from 8 s (72 k-points, spin-polarised) to 33 s (392 k-points, spin-polarised, light settings) on 4 vCPUs (AMD EPYC), summing to 5.0 min.", "r²SCAN single point, 16 runs (spin-polarised): from 16 s (20 atoms, 196 k-points, light settings) to 28 s (20 atoms, 392 k-points) on 16 vCPUs (AMD EPYC), summing to 5.6 min.", "r²SCAN relaxation, 4 runs (spin-polarised): from 18 s (10 atoms, 324 k-points, 7 steps) to 30 s (20 atoms, 162 k-points, 7 steps) on 16 vCPUs (AMD EPYC), summing to 99 s.", "r²SCAN single point, 7 runs (20 atoms, spin-polarised, light settings): from 17 s to 3.5 min (both of those: 196 k-points) on 16 vCPUs (AMD EPYC), summing to 11 min.", "r²SCAN single point with band energies (20 atoms, 392 k-points, bands at 126 k-points, spin-polarised): 52 s on 16 vCPUs (AMD EPYC).", "Together these used 5.4 vCPU-hours."]}}